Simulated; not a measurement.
{"formula": "MnCo4Al5", "space_group": "P4/mmm", "property": "orbital make-up of the electronic states", "method": {"name": "r²SCAN, with Löwdin's projections of the states", "program": "our DFT code", "known_error": "In our tests on 61 crystals, our DFT code and VASP agreed within 0.05 eV on a centre and 1 point on a share nine times in ten, but another choice of orbitals often changes a share by 10 to 60% of itself, and typically moves a centre by 0.1 eV, or by 0.3 for an early metal's d and 0.7 for a metal's p."}, "notes": ["Our DFT code projects the states on free atoms' orbitals, made orthogonal by Löwdin's method, and our own script averages over energy, so counts and shares are approximate.", "A shell's centre is the mean energy of the middle 80% of its filled states, over all its element's atoms, and its marks are the means around their 10% and 90% points. Its count includes its share of the bonds, so a formally empty shell has one too.", "Energies are from the Fermi level, and states are counted down to −12 eV, or −17 for Al 3p. A shell may have gaps between its marks, so its centre is a mean and needn't be a level. Weight in a distant band can pull a mark far out, and the centre too.", "Densities of states are of both spins, and are converged to about 5%, except beside narrow peaks and in dips. Those at the Fermi level are averaged over about 0.1 eV, so beside a steep edge they take in its tail.", "The rest of the states lies in shells that aren't named, such as most elements' outer s, or in no orbital, as between the atoms. Most metals' empty p shells aren't projected on, so their neighbours' counts and shares take in part of that weight.", "The remaining notes are on the crystal's structure and ground state.", "r²SCAN puts the magnetic metals Cr, Fe and Co too low in energy beside many of their compounds, so one that has been made can seem unstable, most of all where that element is among its competing phases.", "r²SCAN can give a metal moments that are too large, or that the real one lacks, and can choose the wrong order."], "values": {"filled_shells": {"Mn 3d": {"electrons_per_atom": 5.9, "centre_eV": -2.38, "lower_mark_eV": -4.4, "upper_mark_eV": -0.8}, "Co 3d": {"electrons_per_atom": 8.1, "centre_eV": -1.95, "lower_mark_eV": -3.9, "upper_mark_eV": -0.9}, "Al 3p": {"electrons_per_atom": 2.3, "centre_eV": -4.28, "lower_mark_eV": -8.2, "upper_mark_eV": -1.4}}, "states_at_the_fermi_level_per_eV_per_atom": 0.3, "mean_states_per_eV_per_atom_in_ranges_from_the_fermi_level": {"−1.5 to 0 eV": 1.03, "−0.3 to 0 eV": 0.33, "0 to 0.3 eV": 0.3, "0 to 1.5 eV": 0.48}, "shares_at_the_fermi_level_percent": {"Co 3d": 50, "Mn 3d": 22, "Al 3p": 18, "the rest": 9}, "states_at_the_fermi_level_per_eV_per_atom_of_its_element": {"Mn 3d": 0.67, "Co 3d": 0.37, "Al 3p": 0.11}}, "structure": {"cell": {"a": 2.855, "c": 14.416}, "sites": [["Mn", "1a", 0, 0, 0], ["Co", "2g", 0, 0, 0.2081], ["Co", "2g", 0, 0, 0.403], ["Al", "1d", 0.5, 0.5, 0.5], ["Al", "2h", 0.5, 0.5, 0.1136], ["Al", "2h", 0.5, 0.5, 0.306]], "relaxed_in": "r²SCAN", "starting_structure": "a calculated one from the Alexandria database"}, "ground_state": {"method": "r²SCAN", "program": "our DFT code", "energy_above_hull_meV_per_atom": 10, "magnetic_order": "antiferromagnetic"}, "notes_on_the_results": {"notes": ["Within 1.5 eV of the Fermi level the density of states, per eV and atom and averaged over about 0.1 eV, is highest (2.14) at the lower end of that range. Within 1.5 eV of the Fermi level it is lowest (0.29) at +0.10 eV."]}, "run_times": {"this_property": ["Our DFT code, r²SCAN single point with density of states (20 atoms, 432 k-points, 1,587-point k-mesh for the density of states, spin-polarised): 49 s on 16 vCPUs (AMD EPYC)."]}}